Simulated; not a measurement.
{"formula": "BAs", "space_group": "F-43m", "property": "elastic stiffness", "method": {"name": "r²SCAN, from the stresses under strains of about 1% with the atoms relaxed, at 0 K", "program": "dft", "known_error": "In our tests of r²SCAN on semiconductors and insulators without moments, the bulk modulus was typically 6% from the measured one (167 crystals), and the shear modulus 4%, mostly too high (57)."}, "notes": ["The constants are the independent ones, in Voigt's notation.", "The first three moduli are a polycrystal's, as Hill's means of Reuss's and Voigt's bounds, and they give the sound speeds and the Debye temperature. The hydrostatic bulk modulus is a single crystal's, in the limit of zero pressure. The minimum conductivity is Cahill's estimate of what vibrations alone would carry in the same solid fully disordered, at high temperature, and isn't the crystal's.", "An elastically stable crystal can still have unstable vibrations.", "The remaining notes are on the crystal's structure and ground state.", "The gap in r²SCAN is typically 20 to 30% too narrow, by our tests."], "values": {"bulk_modulus_GPa": 141, "shear_modulus_GPa": 137, "young_modulus_GPa": 310, "poisson_ratio": 0.13, "elastically_stable": true, "elastic_constants_GPa": {"C11": 289, "C12": 66.6, "C44": 157}, "density_g_per_cm3": 5.2, "hydrostatic_bulk_modulus_GPa": 141, "bulk_modulus_bounds_GPa": [141, 141], "shear_modulus_bounds_GPa": [135, 139], "universal_anisotropy_index": 0.14, "bulk_over_shear_modulus": 1.03, "young_moduli_along_x_y_z_GPa": [264, 264, 264], "linear_compressibilities_along_x_y_z_per_TPa": [2.37, 2.37, 2.37], "longitudinal_sound_speed_km_per_s": 7.89, "transverse_sound_speed_km_per_s": 5.13, "mean_sound_speed_km_per_s": 5.63, "debye_temperature_K": 700, "minimum_lattice_thermal_conductivity_W_per_m_K": 1.8}, "measured": ["The measured bulk modulus is 148 GPa, at room temperature, from the elastic constants, on single crystals (Mahat et al., Physical Review Materials, 2021).", "The measured elastic constants are C₁₁ = 291 GPa, C₁₂ = 76 ± 13 GPa and C₄₄ = 173 GPa, at room temperature, by picosecond interferometry, on single crystals (Mahat et al., Physical Review Materials, 2021).", "Crystals usually soften as they warm, so a modulus that is measured at room temperature tends to lie below the true one at 0 K.", "Measured: C11 291 GPa (single crystal, 295 K, picosecond interferometry).", "Measured: C11 285 GPa (zinc blende, single crystal, surface acoustic waves and picosecond ultrasonics).", "Measured: C12 79.5 GPa (cubic, single crystal, 298 K).", "Measured: C12 76 GPa (single crystal, 295 K, picosecond interferometry).", "Measured: C44 149 GPa (cubic, single crystal, 298 K).", "Measured: C44 173 GPa (single crystal, 295 K, picosecond interferometry).", "Measured: C44 149 GPa (zinc blende, single crystal, 300 K, picosecond ultrasonics with literature bulk modulus).", "Measured: Debye temperature 800 K (zincblende).", "Measured: Poisson's ratio 0.22 (cubic).", "Measured: Young's modulus 388 GPa (cubic, single crystal).", "Measured: bulk modulus 148 GPa (zinc blende).", "Measured: bulk modulus 142 GPa (cubic, single crystal).", "Measured: density 5.22 g/cm³ (zincblende, 300 K).", "Measured: density 5.22 g/cm³.", "Measured: shear modulus 128 GPa (cubic).", "Measured: shear modulus 128 GPa (zincblende, single crystal, averaged)."], "structure": {"cell": {"a": 4.784}, "sites": [["B", "4a", 0, 0, 0], ["As", "4c", 0.25, 0.25, 0.25]], "relaxed_in": "r²SCAN", "starting_structure": "a measured one from the Crystallography Open Database"}, "ground_state": {"method": "r²SCAN", "program": "dft", "energy_above_hull_meV_per_atom": 19, "magnetic_order": "none"}, "run_times": {"this_property": ["r²SCAN relaxation in a fixed cell for the elastic constants, 2 runs (2 atoms, 9×9×9 k-mesh, 3 steps): 6 to 16 s each on 4 vCPUs (Intel Xeon)."]}}